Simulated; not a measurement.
{"series": "Loss of OEt from Hf(OEt)ₙCp₄₋ₙ as a radical, in the gas", "what_changes": "the number of OEt ligands, n", "about": "These values are gathered from the members' own records, and the series may have further members that aren't given here. A pair of members is compared in the methods that have both. The methods disagree on it if two put it in opposite orders, each by more than any stated margin, and it's otherwise too close to tell if one is within that margin. Signs are counted likewise. A percentage is null where the mean size is within the margin. Agreement between methods doesn't show that they're right.", "quantities": [{"quantity": "the reaction's enthalpy at 298 K, in kJ/mol", "methods_and_checks": ["Single points, in Gaussian bases, on PBE0-D3(BJ) structures, with shared vibrational and spin–orbit terms. CCSD(T) is in a triple-zeta basis, with MP2's correction to quadruple zeta. A member may never have been made. The check that follows covers only the members that are marked as within it. On 30 measured transition metals' bond enthalpies (nearly all to F, Cl or methyl, and none of them to Zr or Hf), ωB97M-V is off by a mean of 18 kJ/mol (4.8%), and passes the marks that were set beforehand."], "members": [{"member": "HfCp2(OEt)2", "ωB97M-V": 419.3, "PBE0-D3(BJ)": 396.4, "r²SCAN-D4": 397.7, "ωB97M(2)": 425.1, "CCSD(T)": 434.0}, {"member": "HfCp(OEt)3", "ωB97M-V": 465.0, "PBE0-D3(BJ)": 444.4, "r²SCAN-D4": 443.9, "ωB97M(2)": 470.1, "CCSD(T)": 479.1}, {"member": "Hf(OEt)4", "ωB97M-V": 484.5, "PBE0-D3(BJ)": 463.8, "r²SCAN-D4": 459.4, "ωB97M(2)": 487.3, "CCSD(T)": 499.3}], "agreement": {"margin": 4.0, "all methods": {"on_each_member's_sign": {"agree": 3, "disagree": 0}, "on_each_pair's_order": {"agree": 3, "disagree": 0}}, "PBE0-D3(BJ) against ωB97M-V": {"on_each_member's_sign": {"agree": 3, "disagree": 0}, "on_each_pair's_order": {"agree": 3, "disagree": 0}, "mean_difference": -21.4, "mean_absolute_difference_as_percent_of_the_mean_size": 4.7, "mean_absolute_difference_in_changes_between_members_as_percent_of_their_mean_size": 3.5}, "r²SCAN-D4 against ωB97M-V": {"on_each_member's_sign": {"agree": 3, "disagree": 0}, "on_each_pair's_order": {"agree": 3, "disagree": 0}, "mean_difference": -22.6, "mean_absolute_difference_as_percent_of_the_mean_size": 5.0, "mean_absolute_difference_in_changes_between_members_as_percent_of_their_mean_size": 6.1}, "ωB97M(2) against ωB97M-V": {"on_each_member's_sign": {"agree": 3, "disagree": 0}, "on_each_pair's_order": {"agree": 3, "disagree": 0}, "mean_difference": 4.57, "mean_absolute_difference_as_percent_of_the_mean_size": 1.0, "mean_absolute_difference_in_changes_between_members_as_percent_of_their_mean_size": 4.6}, "CCSD(T) against ωB97M-V": {"on_each_member's_sign": {"agree": 3, "disagree": 0}, "on_each_pair's_order": {"agree": 3, "disagree": 0}, "mean_difference": 14.5, "mean_absolute_difference_as_percent_of_the_mean_size": 3.2, "mean_absolute_difference_in_changes_between_members_as_percent_of_their_mean_size": 1.1}}}, {"quantity": "the length of the bond that breaks, in Å", "methods_and_checks": ["Relaxed in PBE0-D3(BJ), in the DFT code. On 33 measured gas-phase bond lengths, PBE0-D3(BJ) is off by a mean of 0.009 Å (0.5%), and passes the marks that were set beforehand."], "members": [{"member": "HfCp2(OEt)2", "PBE0-D3(BJ)": 1.952}, {"member": "HfCp(OEt)3", "PBE0-D3(BJ)": 1.928}, {"member": "Hf(OEt)4", "PBE0-D3(BJ)": 1.918}]}]}